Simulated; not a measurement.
{"formula": "Sr2Pd3Sb", "space_group": "R-3m", "property": "electric field gradients and quadrupole couplings", "method": {"name": "r²SCAN", "program": "our DFT code", "known_error": "In our tests on 74 crystals, 83 quadrupole couplings of various elements lay typically 10% from the measured ones, and within 25% four times in five, though small ones can be far off."}, "notes": ["The gradients are for atoms at rest. Vzz is the tensor's principal value of largest size. A coupling is the size of eQVzz/h, for the isotope's tabulated quadrupole moment Q (Stone, IAEA, INDC(NDS)-0833, 2021).", "Spin–orbit coupling is left out, which can move the gradients at and beside Sb. In our tests it moved some heavy elements' by next to nothing, and Bi's in Bi₂Se₃ by over half.", "The gradient at Pd is what is left of large parts that cancel. In our repeats of gradients over 0.3 × 10²¹ V/m² that passed our other checks, our DFT code's and VASP's sizes differed by over a quarter at 3 of 36 sites of Pd and 12 of 55 of Pt."], "caution": "Some of these results are doubtful; see the notes after them.", "values": {"sites": {"Sr": {"Vzz_1e21_V_per_m2": 0.63, "asymmetry": 0.0, "isotope": "87Sr", "quadrupole_coupling_size_MHz": 4.63, "highest_NQR_line_MHz": 0.772}, "Pd": {"Vzz_1e21_V_per_m2": -6.86, "asymmetry": 0.37, "isotope": "105Pd", "quadrupole_coupling_size_MHz": 109, "highest_NQR_line_MHz": 32.0}, "Sb": {"Vzz_1e21_V_per_m2": 16.0, "asymmetry": 0.0, "Vzz_axis": "along c", "isotope": "121Sb", "quadrupole_coupling_size_MHz": 210, "highest_NQR_line_MHz": 63.0}}}, "structure": {"cell": {"a": 5.828, "c": 13.408}, "sites": [["Sr", "6c", 0, 0, 0.3757], ["Pd", "9d", 0.5, 0, 0.5], ["Sb", "3a", 0, 0, 0]], "relaxed_in": "r²SCAN", "starting_structure": "a calculated one from the Alexandria database"}, "ground_state": {"method": "r²SCAN", "program": "our DFT code", "energy_above_hull_meV_per_atom": 74, "magnetic_order": "none"}, "notes_on_the_results": {"notes": ["By Löwdin's projections, Sb's p orbital along the axis of Vzz holds 1.07 electrons, and the two across it 1.23 each on average. These counts move charge from anions to cations, so they compare only between sites with like neighbours, and to about 0.03 electron. In our tests an imbalance of under 0.2 electron followed the gradient poorly.", "At Sr and Pd, a coarser mesh of k-points may change the gradient by up to a quarter, or by 0.04 × 10²¹ V/m² where it is small."]}, "run_times": {"this_property": ["Our DFT code, r²SCAN single point with electric field gradients (6 atoms, 15×15×15 k-mesh): 9 s on 16 vCPUs (AMD EPYC).", "Our DFT code, r²SCAN single point with electric field gradients (6 atoms, 12×12×12 k-mesh): 22 s on 4 vCPUs (AMD EPYC).", "Our DFT code, r²SCAN single point (6 atoms, 9×9×9 k-mesh): 20 s on 4 vCPUs (AMD EPYC).", "Together these used 5.2 vCPU-minutes."]}}